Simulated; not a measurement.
{"formula": "Cs3Er2I9", "space_group": "P6_3/mmc", "property": "relaxed structure and formation energy", "method": {"name": "r²SCAN+rVV10", "program": "our DFT code"}, "notes": ["The values with spin–orbit coupling rest on a further run, with no atom moved. All the others leave it out. In our tests on six compounds, our DFT code and VASP differed by 0.01 eV per atom on average in the coupling's effect on the formation energy.", "The hull is built from a list of measured and predicted phases of these elements, in the same method. Most of those were relaxed by a learned potential and then loosely by DFT, which in a few left the potential's cell as it was.", "A label such as Cs1 counts that element's sites, in the structure's order.", "Er is calculated as trivalent, with its 4f electrons held in the core, so their moment and levels are left out. Its PAW file is pslibrary's, regenerated with an added f projector that was set by agreement with VASP.", "Holding 4f in the core leaves false steps in formation energy from one lanthanide to the next. The energy above the hull mostly cancels these steps. A frozen 4f shell overstates the lanthanides' contraction. In our r²SCAN tests against measured cells, insulators' volumes were typically 2% too large with Pr or Nd and 1 to 2% too small with Dy to Tm, against 0.5% too large with Y, La or Lu.", "The gap in r²SCAN+rVV10 is usually too narrow, but the 4f levels that are left out, above all Pr's and Tb's, can really lie inside a wide gap, and make the real one narrower still.", "With spin–orbit coupling a gap in r²SCAN+rVV10 is usually too narrow, so it needn't be nearer the real one than the gap without.", "Its values with spin–orbit coupling are our DFT code's without it, plus the changes that VASP finds in r²SCAN, since our DFT code can't add it with our PAW files that hold 4f electrons in the core."], "structure": {"cell": {"a": 8.324, "c": 20.943}, "sites": [["Cs", "2b", 0, 0, 0.25], ["Cs", "4f", "1/3", "2/3", 0.0716], ["Er", "4f", "1/3", "2/3", 0.6553], ["I", "6h", 0.5015, 0.003, 0.25], ["I", "12k", 0.1623, 0.3246, 0.5837]], "relaxed_in": "r²SCAN+rVV10", "before_relaxation": {"source": "a measured one from the Crystallography Open Database", "space_group": "P6_3/mmc", "cell": {"a": 8.394, "c": 21.204}, "sites": [["Cs", "2b", 0, 0, 0.25], ["Cs", "4f", "1/3", "2/3", 0.0721], ["Er", "4f", "1/3", "2/3", 0.6554], ["I", "6h", 0.5039, 0.0078, 0.25], ["I", "12k", 0.1629, 0.3258, 0.5848]]}}, "values": {"formation_energy_eV_per_atom": -1.723, "energy_above_hull_meV_per_atom": 0, "band_gap_eV": 3.0, "gap_is_direct": true, "least_direct_gap_eV": 3.0, "density_g_per_cm3": 4.96, "volume_Å3_per_atom": 44.88, "magnetic_order_without_4f_moments": "none", "formation_energy_with_spin_orbit_eV_per_atom": -1.703, "band_gap_with_spin_orbit_eV": 2.81, "least_direct_gap_with_spin_orbit_eV": 2.81, "dimensions_of_bonding": 3, "is_polar": false, "nearest_neighbours_Å": {"Er–I": 2.89, "Cs–I": 4.08}, "neighbours": {"Cs1": "12 I (6 at 4.16 and 6 at 4.20 Å) [CsI₁₂ anticuboctahedron]", "Cs2": "12 I (3 at 4.08, 6 at 4.17 and 3 at 4.45 Å) [CsI₁₂ cuboctahedron]", "Er": "6 I (3 at 2.89 and 3 at 3.10 Å) [ErI₆ octahedron, angles 83 to 95°]", "I1": "2 Er at 3.10 Å (80° apart) and 4 Cs (2 at 4.16 and 2 at 4.45 Å)", "I2": "1 Er at 2.89 Å and 4 Cs (1 at 4.08, 2 at 4.17 and 1 at 4.20 Å)"}, "shortest_distances_of_other_pairs_Å": {"Er–Er": 3.97}, "lowest_mixture_of_other_formulas": [{"formula": "Cs3ErI6", "space_group": "P4_2/m", "share_of_atoms": 0.714, "formation_energy_eV_per_atom": -1.765, "structure_is_by_analogy": true}, {"formula": "ErI3", "space_group": "R-3", "share_of_atoms": 0.286, "formation_energy_eV_per_atom": -1.603, "structure_is_by_analogy": true}], "energy_above_that_mixture_meV_per_atom": -4}, "measured": ["Measured at an unlisted temperature: a = 8.394 Å and c = 21.204 Å (Zeitschrift für Kristallographie 203, 284, 1993; COD 8104405). The relaxed volume is 2.9% smaller. In the measured cell, the relaxed fractional coordinates put every atom within 0.04 Å of its measured place.", "Measured: volume 46.21 Å³/atom (diffraction)."], "notes_on_the_results": {"notes": ["DFT reaches this structure both by itself and after a learned potential has taken the relaxation's first steps. No distortion of lower symmetry was looked for, except any that an order of spins or orbitals brings, so the crystal may be unstable against one.", "Through its 6 I, Er shares a face with 1 Er. That count leaves out Cs.", "The formation energy is relative to bcc Cs, hcp Er (taken without spin, though weak 5d moments would lower that metal by about 20 meV per atom in r²SCAN with 4f frozen) and solid I₂.", "Another structure of this formula, one built by analogy with a form of Cs₃Er₂Br₉, in space group R-3c, is level with the crystal, and has nearly the same volume.", "No moments survive from a start with parallel spins.", "The band gap is direct, at Γ.", "In VASP's r²SCAN, the gap with spin–orbit coupling is 2.84 eV, against 3.03 eV without it. Its band edges weren't searched for again with spin–orbit coupling, so its gap with that may be too wide."], "on_the_method": {"known_error": "On compounds with a large volume per atom in our tests, it missed measured formation enthalpies by 0.06 eV per atom and volumes by 1.7% on average. Its competing phases and elements may have used any of our builds. Put on one zero, their energies agreed within 0.13 meV per atom in nine of ten, but about one magnetic run in fifty ended in another state."}}, "run_times": {"relaxation_and_ground_state": ["The learned potential PET-OMat, first guess at the structure, which DFT may not use (28 atoms): 14 s on 4 vCPUs (AMD EPYC).", "Our DFT code, r²SCAN+rVV10 single point, 2 runs (28 atoms, 18 k-points, spin-polarised): 23 to 34 s each on 16 vCPUs (AMD EPYC).", "Our DFT code, r²SCAN+rVV10 relaxation, 3 runs (28 atoms): from 18 s (9 k-points, 5 steps) to 36 s (18 k-points, 7 steps) on 16 vCPUs (AMD EPYC), summing to 75 s.", "Our DFT code, r²SCAN+rVV10 single point with band energies, 2 runs (28 atoms, 18 k-points): 14 s (bands at 3 k-points) and 18 s (bands at 20 k-points) on 16 vCPUs (AMD EPYC)."]}}